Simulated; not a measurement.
{"film": "amorphous In–Ga–Zn oxide (In:Ga:Zn = 1:1:2)", "defect": "one added H", "method": "Plane-wave PAW DFT in VASP 6.6.1, with the potentials In_d, Ga_d_GW, Zn, O and H, at 450 eV, in a periodic amorphous cell of about 72 metal atoms, made self-consistent at the one k-point (¼, ¼, ¼). Each run begins with a rough one in PBEsol, which in a charged cell gives a BRMIX warning, as it starts from neutral atoms. Every run is a single point at a structure that r²SCAN relaxed in our DFT code, in a cell that a learned potential had quenched. A defect's structure is a minimum from a search about one site. It needn't be the lowest there, nor its charge the stable one. The cell has one defect for about 100 O, and a uniform background cancels any charge. Its O are matched to the perfect film's by the least movement, which also names any vacant site, and a distance from the defect is from the nearest of that site and its H. r²SCAN and LAK are meta-GGAs, and HSE06 is a screened hybrid. A shift is a core electron's binding energy, as XPS sees it, less its element's mean in the perfect cell. An initial-state shift has no hole, and is that of the depth of r²SCAN's 1s level, for the metals too. A shift with the hole comes from the cost in total energy of taking an electron from one atom's O 1s, In 3d, Ga 2p or Zn 2p shell and out of the cell, while the valence electrons relax, without spin, and the atoms and the other core electrons are held. That cost less the 1s level's depth is set against its mean over eight O, or two atoms of that metal, drawn at random from the perfect cell, and the difference is added to the initial-state shift. A defect's cell is aligned with the perfect one on the levels of the half of the atoms that lie furthest from the defect. The atoms described are any hydroxyl's O, the nearest metal to any H on metal and, where electrons are trapped, the nearby metal or pair of metals whose spheres gain most s electrons in r²SCAN. Beside an H, those must also match the metals that hold the electrons in our DFT code. If that leaves no O or no metal, the most changed one is added, which is that within 4 Å whose 1s level the defect moves most, up or down. In, Ga and Zn count as bonded to O within 2.65, 2.35 and 2.5 Å, and to H within 2.45, 2.2 and 2.25, and H to O within 1.3.", "film's_making": "The film is modelled by 8 cubic, periodic and stoichiometric cells of 162 atoms, with no surface and no hydrogen of their own. A learned potential cooled each from a melt, at 30 K/ps from 1,900 to 700 K, at no pressure. Most compositions were cooled more slowly, but those like this one then tend to crystallise. r²SCAN relaxed the cells to zero pressure, though a cube keeps a shear stress of about 1 GPa, and aged them: it put a vacancy (neutral, and +2) or a proton at each O, or a hydride beside each metal atom, relaxed, undid that and relaxed again, and kept any form that was over 0.04 eV lower with no O–O or metal–metal bond. A wider search can still find lower ones. A sputtered or ALD film isn't made so, and its structure may differ.", "known_errors": "An initial-state shift can have the wrong sign beside a defect: in our first 450 or so defects, r²SCAN's hole added 0.4 to 1.0 eV at a hydroxyl, and took 0.3 to 1.0 eV from a metal with trapped electrons, 0.2 ± 0.1 from a hydride's metal and 0.1 ± 0.2 from an O beside a vacancy. Beside a charged defect that was alone, with no free carriers, the shifts would be roughly 0.2 eV higher for each positive charge and lower for each negative one, which can be 100% of them, and that isn't added. The few drawn atoms leave the zero of the shifts with a hole unsure by about 0.04 eV, or 8% of a shift of 0.5 eV. In five defects' cells, a cutoff of 600 eV or four k-points moved r²SCAN's shifts by at most 0.01 eV, or 2% of their mean size. Between gases, such shifts were within about 5% of those of PySCF with all electrons, though each metal had only two or three gases. No larger cell was tried, and no second code has repeated a film.", "lab_check": "Against hydroxyls' measured O 1s shifts in eight crystalline hydroxides and oxyhydroxides, r²SCAN's were 14% (0.16 eV) off on average, mostly too small, which passes our bar of 25%. LAK's and HSE06's were 12% off. In amorphous InGaZnO₄, ZnGa₂O₄ and ZnAl₂O₄, seven separations of O 1s from a metal's line, less the same in that metal's own oxide, were 92% (0.23 eV) off in r²SCAN, which misses that bar, though the sources themselves scatter by 0.1 to 0.3 eV. The shifts of metal–metal bonds in GaSe and InSe had the right sign and were 33% too small, but are too few for a test. No shift at a vacancy or a hydride was checked.", "series": "XPS shifts: added H atoms in amorphous In–Ga–Zn oxide (In:Ga:Zn = 1:1:2)", "cell": {"name": "cell 8, site 130", "atoms_with_no_defect": "In18 Ga18 Zn36 O90", "side_Å": 12.73, "film's_density_g/cm³": 5.67}, "charge": "−1", "hydrogen_is": "a hydroxyl", "atoms_within_4_Å_of_the_defect_or_described_below,_by_their_numbers_in_this_cell,_xyz_in_Å": "H 162: 0.00 0.00 0.00; O 99: 0.74 -0.54 0.30; O 117: -2.12 -1.16 0.05; Zn 52: 1.29 0.25 2.03; O 88: -0.59 0.71 2.37; In 13: -0.57 -2.54 0.38; O 84: 1.01 0.63 -2.40; In 0: 2.23 -0.74 -1.36; Ga 32: -2.66 0.30 -1.00; Zn 39: -0.97 2.31 1.38; In 15: -0.73 -0.75 -2.68; O 86: 0.26 -2.36 -1.65; O 90: -2.08 2.05 -0.34; Zn 69: 1.44 2.37 -1.27; O 139: 0.48 3.10 0.35; In 8: -2.71 -0.60 1.97; O 130: 3.19 1.28 -0.93; O 133: -1.43 -2.22 2.52; O 118: 3.07 -2.02 0.01; O 125: 3.02 1.16 2.00; Zn 71: -0.99 3.62 -1.02; O 78: 1.93 -1.18 3.18", "about_this_form": ["In r²SCAN this form's highest filled level lies over the conduction edge or within 0.3 eV of it, so in a larger cell the band may take its electrons.", "Its H is bonded as at charge +1, and metals nearby trap the two further electrons. Except in Ga-rich films with no In, such forms nearly always lie over their site's form at +1 in HSE06, even with the Fermi level at the conduction edge.", "The film doesn't go back once this defect is undone, so its changes include a lasting rearrangement."], "atoms": [{"line": "O 1s of atom 99", "is": "a hydroxyl's O", "neighbours_(and_how_many_O_each_metal_has)": "Zn at 1.98 Å (4 O), In at 2.24 Å (6 O), In at 2.39 Å (6 O); H at 0.968 Å", "from_the_defect_Å": 0.97, "in_the_perfect_film": "Zn at 1.89 Å (4 O), In at 2.12 Å (6 O), In at 2.13 Å (6 O)", "moved_from_there_Å": 0.11, "initial-state_shift_in_r²SCAN_eV": 0.81, "of_which_the_change_from_the_perfect_film_eV": 1.75, "shift_with_the_hole_eV": {"r²SCAN": 1.55, "LAK": 1.68, "HSE06": 1.53}}, {"line": "In 3d of atom 15", "is": "a metal with a share of the trapped electrons", "neighbours": "O at 2.15, 2.24, 2.25 and 2.37 Å; nearest metal Ga at 2.76 Å", "from_the_defect_Å": 2.87, "in_the_perfect_film": "O at 2.07, 2.08, 2.13, 2.14 and 2.20 Å; nearest metal Zn at 2.98 Å", "moved_from_there_Å": 0.31, "s_electrons_gained_in_r²SCAN": 0.17, "initial-state_shift_in_r²SCAN_eV": 0.26, "of_which_the_change_from_the_perfect_film_eV": 0.21, "shift_with_the_hole_eV": {"r²SCAN": -0.41, "LAK": -0.43, "HSE06": -0.53}}], "other_atoms_within_4_Å": {"columns": "the atom (and its neighbours), its distance from the defect in Å, its initial-state shift in r²SCAN, and the change in that from the perfect film, in eV", "rows": ["O 117 (In2Ga) 2.42 -0.10 0.11", "Zn 52 (4 O) 2.42 -0.14 0.41", "O 88 (InGaZn2) 2.54 0.37 0.13", "In 13 (6 O) 2.63 0.23 0.13", "O 84 (In3Zn) 2.68 -0.08 0.20", "In 0 (6 O) 2.71 0.39 0.43", "Ga 32 (4 O) 2.86 0.22 0.30", "Zn 39 (4 O) 2.86 0.21 -0.25", "O 86 (In3Zn) 2.89 0.03 -0.15", "O 90 (Ga2Zn2, was InGaZn2) 2.94 0.23 0.62", "Zn 69 (5 O) 3.05 0.27 0.13", "O 139 (Zn4) 3.16 0.10 -0.19", "In 8 (6 O) 3.40 0.02 -0.14", "O 130 (InGaZn2) 3.56 0.45 0.01", "O 133 (In2Zn2) 3.64 -0.07 -0.08", "O 118 (In2Ga) 3.67 0.19 0.18", "O 125 (In2GaZn, was InGaZn) 3.80 0.01 0.10", "Zn 71 (4 O) 3.89 0.05 0.05", "O 78 (In2Zn) 3.90 -0.23 0.04"]}, "initial-state_shifts_in_r²SCAN_of_the_cell's_89_O_other_than_a_hydroxyl's": {"mean_change_from_the_perfect_film_of_the_11_within_4_Å_eV": 0.09, "greatest_eV": {"here": 0.9, "at_the_same_sites_in_the_perfect_film": 0.78}, "number_over_+0.8_eV": {"here": 1, "at_the_same_sites_in_the_perfect_film": 0}}, "rough_addition_to_the_shifts_beside_the_defect_if_it_were_alone,_with_no_background_or_free_carriers,_as_a_point_charge_in_the_film's_calculated_static_permittivity_eV": -0.23, "mean_seconds_for_one_hole_on_16_vCPUs,_with_the_last_two_starting_from_r²SCAN's_orbitals": {"the start in PBEsol": 216, "r²SCAN": 364, "LAK": 420, "HSE06": 2545}, "run_times": ["r²SCAN ground state, with core levels and field gradients, in VASP, 2 runs (162 to 163 atoms): 589 to 724 s each on 16 vCPUs (AMD EPYC).", "single points with a core hole in r²SCAN, then LAK, then HSE06, in VASP, 2 runs (163 atoms): 2,991 to 4,106 s each on 16 vCPUs (AMD EPYC, Intel Xeon).", "LAK ground state, with core levels and field gradients, in VASP (163 atoms): 905 s on 16 vCPUs (AMD EPYC).", "HSE06 ground state, with core levels and field gradients, in VASP (163 atoms): 3,537 s on 16 vCPUs (Intel Xeon)."]}